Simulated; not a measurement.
{"material": "amorphous Ho₀.₈Ta₀.₂O₁.₇ on Si", "family": "amorphous insulators on silicon, germanium and other cubic channels", "design": {"channel": "Si", "host": "Ho", "guest": "Ta", "share": 0.2, "nitrogen": 0}, "what": "band alignment of amorphous Ho₀.₈Ta₀.₂O₁.₇ and Si(001), as the mean of 10 stacks", "method": "A stack is periodic, with two abrupt interfaces on Si(001), and has no native oxide, interlayer, hydrogen or fixed charge. The insulator has just enough extra anions to take the electrons of the faces' cut bonds. The insulator was melted and quenched between the faces by the learned potential PET-MAD, with every mass set to 25 u, under restraints that keep the channel whole, its back bonds free of anions, the anions apart and the film unpolarised. Then r²SCAN relaxed it for up to about eight steps at one k-point, with the channel's inner planes held, and lined up the two sides by the potentials at their atoms. The insulator's edges are medians over 6 cells of the glass alone, which PET-MAD quenched and r²SCAN relaxed. They are from PBE0 with 1/ε∞ of exact exchange, in one snapshot of PET-MAD's zero-point and 300 K vibrations. The channel's edges are HSE06's at r²SCAN's lattice, with the valence edge raised as spin–orbit coupling raises r²SCAN's. The code is our DFT code, but for the channel's lattice and spin–orbit shift and the glass's ε∞, which are VASP's. The optical permittivity is from r²SCAN in VASP.", "check_against_measurements": {"summary": "This method failed its check, against internal photoemission from one group on 12 channels and photoemission from seven groups on silicon. Between channels, a change in the insulator's conduction edge over the channel's valence edge was 0.68 eV off (root mean square), where 0.5 was allowed and predicting no change gives 0.70. A change of insulator was 0.69 eV off for electrons, against 0.64, and 0.87 for holes, against 0.92. Without silica, both were about twice as far off as predicting no change. Against internal photoemission, the conduction edges of insulators other than silica lay 0.5 eV too low on silicon, on average, and 0.5 eV too high on germanium. Barriers for holes were 0.7 eV too high on average, and Al₂O₃'s and HfO₂'s on silicon 0.9 to 2.3 eV too high. Nine of the alloy channels weren't compared, SiGe among them. The channel's gap, which the barrier for electrons subtracts, is unchecked, as are the density, the permittivity and the bonds.", "properties": {}}, "known_limit": "Where our DFT code holds a lanthanide's 4f shell in the core, it uses pslibrary's PAW files with an added f projector. That projector was set by agreement with VASP, so a repeat in VASP isn't wholly independent.", "caveats": ["The potential feels no long-range field, and it sets where the ions near the interface end up, and so the interface's dipole. Melting eight pairs again in r²SCAN moved their mean barriers by up to 0.7 eV, and the standard errors leave that out.", "A stack has a gap if r²SCAN gives it over 0.3 eV at its one k-point. The others are averaged in, and the mean is unsound if they are the majority.", "The learned potential treated Ho as Y. DFT has Ho with its 4f shell in the core, so the edges leave out any 4f levels.", "By our own rule, a cell is partly crystallised if its cations' strongest Bragg peak is over half a perfect crystal's. Glassy ones have 0.15 to 0.4 of it, and some lie between.", "The hybrid's gaps of these glasses can miss those of real films by about 2 eV either way. Silica's is 9.9 eV against a measured 8.9 (Afanas'ev and Stesmans, 2000)."], "percent_of_stacks_with_a_gap": 90.0, "channel_gap_ev": 1.117, "values": {"electron_barrier_ev": 1.633, "hole_barrier_ev": 3.113, "insulator_gap_ev": 5.862, "density_g_cm3": 8.463, "optical_permittivity": 3.888}, "standard_errors_of_sampling": {"electron_barrier_ev": 0.099, "hole_barrier_ev": 0.089, "insulator_gap_ev": 0.097, "density_g_cm3": 0.083, "optical_permittivity": 0.046}, "standard_deviation_between_stacks_ev": 0.224, "with_the_glass_edges_from": {"r2scan": {"electron_barrier_ev": 0.966, "hole_barrier_ev": 2.183}, "hse06": {"electron_barrier_ev": 1.342, "hole_barrier_ev": 2.845}, "dielectric_dependent_pbe0_at_rest": {"electron_barrier_ev": 1.721, "hole_barrier_ev": 3.258}}, "partly_crystallised_but_counted_with_the_rest": {"stacks": "0 of 10", "cells_of_the_glass": "0 of 6"}, "definitions": "The barrier for holes is the channel's valence edge less the insulator's, and that for electrons is the insulator's conduction edge less the channel's. By our own rule, the glass's valence edge passes over one filled level for every 20 anions, which in oxides usually puts it 0.2 to 0.7 eV under the highest, and with nitrogen can put it further. Its conduction edge passes over up to as many empty levels that are spread over fewer than ten atoms.", "run_times": ["r²SCAN and HSE06 on the channel's crystal in our DFT code (8 atoms): 26 s on 16 vCPUs (Intel Xeon).", "melt, quench and vibrations of the glass with PET-MAD, 6 runs (97 atoms): 1,754 to 2,064 s each on 4 vCPUs (AMD EPYC).", "r²SCAN relaxation of the glass in our DFT code, 6 runs (97 atoms): 87 to 272 s each on 16 vCPUs (AMD EPYC).", "levels of the glass in our DFT code, once with HSE06 and twice with dielectric-dependent PBE0, 6 runs (97 atoms): 202 to 281 s each on 16 vCPUs (AMD EPYC).", "melt and quench of the insulator on the channel with PET-MAD, 10 runs (212 atoms): 941 to 1,271 s each on 16 vCPUs (AMD EPYC).", "r²SCAN relaxation of the stack in our DFT code, 10 runs (212 atoms): 132 to 377 s each on 16 vCPUs (AMD EPYC, Intel Xeon)."]}